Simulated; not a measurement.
{"material": "amorphous Sn₅₂In₂₀W₁₈Zn₁₀ oxide", "nominal_atomic_percent": {"In": 6.71, "O": 66.44, "Sn": 17.45, "W": 6.04, "Zn": 3.36}, "how_its_cells_were_made": "The learned potential PET-MAD-S 1.6 cooled 6 melts of about 99 atoms (starting temperature 3200 to 3800 K) at 69 to 84 K/ps, with its pressure corrected to DFT's, to 45% of their starting temperature, and then to 300 K in a few ps. VASP, in r²SCAN+rVV10 without spin, then relaxed each glass's atoms and volume at 0 K. Springs kept the hot anions from pairing. So fast a quench leaves more disorder than a real glass has, and the composition may really crystallise or unmix.", "cell": "Number 5 of 6. One cell's values scatter about the glass's.", "atoms_in_the_cell": {"In": 6, "O": 65, "Sn": 17, "W": 6, "Zn": 4}, "structure": {"method": "A learned potential's quench, last relaxed in r²SCAN+rVV10 by our DFT code.", "cubic_cell_side_angstrom": 10.87, "positions_angstrom": {"In": [[7.11, 9.93, 5.6], [5.95, 9.53, 8.58], [4.89, 1.68, 4.99], [9.47, 8.38, 8.01], [4.33, 8.87, 0.38], [4.12, 5.61, 8.36]], "O": [[3.87, 3.48, 8.57], [10.12, 8.79, 3.07], [4.09, 1.36, 6.97], [8.18, 9.88, 10.15], [8.25, 5.11, 5.67], [8.89, 0.42, 2.62], [1.46, 7.36, 2.67], [5.64, 10.48, 0.75], [4.83, 5.56, 10.28], [5.33, 9.38, 6.56], [9.87, 6.35, 3.72], [6.56, 1.38, 1.95], [10.56, 7.56, 6.35], [8.52, 3.21, 1.82], [1.85, 9.9, 7.31], [3.85, 9.71, 9.05], [9.27, 3.84, 9.69], [0.94, 10.42, 1.9], [2.33, 5.26, 0.57], [0.92, 10.0, 10.31], [4.54, 6.99, 1.68], [5.86, 9.21, 3.82], [3.37, 0.13, 0.45], [6.85, 3.7, 3.81], [2.48, 7.98, 10.85], [10.3, 7.3, 0.73], [0.58, 4.97, 8.89], [6.0, 5.63, 7.34], [1.08, 1.97, 7.2], [1.19, 1.39, 4.13], [5.06, 2.27, 10.71], [5.26, 4.15, 1.6], [10.8, 4.47, 6.54], [7.85, 9.59, 7.52], [8.62, 6.73, 8.98], [10.57, 4.59, 0.78], [7.32, 6.36, 3.02], [3.24, 3.17, 4.99], [3.52, 9.33, 2.41], [9.43, 2.67, 4.5], [10.23, 10.39, 8.15], [9.67, 0.03, 5.27], [3.52, 7.6, 4.78], [3.15, 4.78, 2.91], [0.34, 7.56, 8.91], [9.12, 1.97, 7.61], [5.76, 8.03, 9.94], [5.25, 5.54, 4.75], [7.77, 8.85, 1.92], [0.01, 1.94, 1.51], [2.66, 2.3, 1.23], [1.06, 9.67, 4.78], [4.22, 1.79, 2.98], [6.79, 0.91, 4.81], [6.5, 0.73, 8.64], [2.73, 7.14, 7.98], [8.11, 8.3, 4.76], [3.68, 10.69, 4.86], [6.0, 3.14, 6.29], [2.84, 4.96, 6.72], [1.38, 6.15, 5.17], [0.71, 4.16, 3.4], [7.92, 5.59, 0.47], [8.62, 1.49, 10.71], [0.33, 2.18, 9.97]], "Sn": [[7.89, 1.97, 3.52], [1.43, 0.88, 0.35], [2.23, 2.8, 3.18], [7.11, 4.66, 2.01], [10.54, 3.2, 8.18], [10.0, 5.92, 10.18], [0.49, 7.79, 4.43], [3.24, 5.55, 4.73], [0.36, 0.06, 6.5], [0.99, 6.21, 7.28], [2.03, 8.81, 9.01], [8.51, 0.49, 8.77], [10.72, 0.03, 3.52], [2.83, 2.91, 6.97], [10.04, 4.5, 4.69], [7.68, 10.74, 1.01], [0.9, 8.56, 1.12]], "W": [[4.03, 5.43, 1.04], [4.66, 1.28, 1.2], [9.79, 2.9, 0.44], [4.13, 9.15, 4.04], [6.49, 4.78, 5.83], [8.48, 7.74, 3.15]], "Zn": [[7.03, 6.74, 10.17], [3.69, 10.3, 6.99], [5.21, 2.08, 8.64], [0.95, 5.55, 2.04]]}}, "density": {"method": "The volume that VASP's r²SCAN+rVV10 gave after the learned potential's quench.", "known_error": "It was 4% from the measured density (root mean square) in 45 oxide glasses and dense films.", "g_per_cm3": 6.61}, "thermal_conductivity": {"method": "Calculated by the harmonic theory of Allen and Feldman, in r²SCAN+rVV10 without spin, by our plane-wave PAW DFT code. That relaxed the cell's atoms again at its volume, to 0.003 eV/Å, and found its force constants by perturbation theory, at 500 eV and Γ. They were interpolated to 4×4×4 wavevectors, with the long-ranged forces of the Born charges. A mode's diffusivity sums its couplings to the others by the heat flux, and we gave that sum's delta function a Gaussian's standard deviation of 1.1 meV, which is four spacings of the lower half of the modes. The modes have Bose–Einstein statistics, and the structure is frozen at every temperature. Anharmonicity, the long free paths of sound waves, any electrons' heat and a film's interfaces are left out.", "known_error": "It usually reads low, and it failed its check on films. For about 55 bulk oxide glasses at room temperature, it gave a median 0.8 of the measured value, and 0.65 to 1.1 for eight in ten. About a quarter of those were measured as diffusivities, which we multiplied by our own heat capacities. For 19 oxide and nitride films the median was 0.8 too, but that range was 0.5 to 1.6, and it predicted the changes between one laboratory's films no better than assuming none. In–Zn and In–Ga–Zn oxides read 0.45 to 0.75, and no oxide of Hf or Zr could be checked. Other temperatures are nearly unchecked, and the cold values can be much lower still, as Si₃N₄'s was at 100 K.", "at_300_k_w_per_m_k": 0.726, "along_x_y_and_z_at_300_k_w_per_m_k": [0.695, 0.78, 0.702], "by_temperature_w_per_m_k": {"100 K": 0.411, "150 K": 0.537, "200 K": 0.623, "250 K": 0.683, "300 K": 0.726, "400 K": 0.779, "500 K": 0.808, "600 K": 0.826}}, "dielectric_response": {"method": "Perturbation theory in r²SCAN+rVV10 by our DFT code, on a shifted 2×2×2 mesh, with the ions' part from the harmonic modes at Γ. One soft mode can dominate that part in a cell.", "known_error": "These weren't themselves checked against measurements. In 356 oxide cells both constants were a median 2% above those of a method in VASP, whose static constant erred by about 25% against measured oxides. That one was 1.6 to 1.8 times too high for five of nine films with much La or Zr, and only 0.4 to 0.6 of the four highest measured constants, those of Nb₂O₅, SrTa₂O₆, LaLuO₃ and a bismuth borate.", "electronic_dielectric_constant": 4.23, "static_dielectric_constant": 15.7, "mean_born_charges_e": {"In": 3.48, "O": -2.05, "Sn": 4.2, "W": 5.37, "Zn": 2.23}}, "run_times": ["r²SCAN+rVV10 relaxation, perturbation theory with a field and Allen–Feldman sums in our DFT code (98 atoms): 625 s on 16 vCPUs (AMD EPYC)."]}